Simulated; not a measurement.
{"formula": "Y2Ti2O7", "space_group": "Fd-3m", "property": "surface energy and band edges", "of": {"face": "(1 0 0)", "termination": "half a plane of Y2Ti2, with O at 0.80 Å beneath it as cut"}, "method": {"name": "r²SCAN on a slab, with HSE06 for the band edges that are marked so", "program": "dft", "known_error": "In our tests on ten faces, ionisation energies were on average 0.4 eV off in HSE06 and 0.8 in r²SCAN, and up to 1.1 and 1.7 too low (MgO), and seven faces' affinities 0.3 and 0.4 eV off on average, and up to 0.9 and 1.2; the surface energy is untested."}, "notes": ["The band edges are the crystal's own, and leave out the face's states in the gap.", "The cut leaves half of one plane on each side, and a face that ends in a whole plane can have very different values.", "The cut breaks 15.7 Y–O (2.19 to 2.48 Å) and 11.8 Ti–O (1.96 Å) bonds per nm², for the two new faces together.", "The slab is bare and stoichiometric. A learned potential (PET-OMat) chose its cut and starting positions, from which r²SCAN relaxed it, with its middle held. A reconstruction may have been missed.", "The remaining notes are on the crystal's structure and ground state.", "A real form can lie above another if it is made at high pressure or temperature. DFT can also misrank two forms, as r²SCAN puts rutile above anatase, and hcp Co above bcc.", "In a wide-gap oxide of Ti, V, Nb, Ta, Mo or W, the gap in r²SCAN is typically 0 to 15% below the measured edge of absorption, by our tests."], "caution": "Some of these results are doubtful; see the notes after them.", "values": {"surface_energy_J_per_m2": 1.83, "ionisation_energy_eV": 6.69, "electron_affinity_eV": 3.41, "ionisation_energy_hse06_eV": 7.46, "electron_affinity_hse06_eV": 2.96, "gap_at_face_eV": 2.86, "filled_surface_states_above_valence_top_eV": 0.42, "tensile_surface_stress_averaged_over_directions_N_per_m": -1.3, "outer_atoms_move_out_from_slab_middle_A": {"Y": 0.01, "Ti": -0.48}}, "structure": {"origin_choice": 2, "cell": {"a": 10.095}, "sites": [["Y", "16c", 0, 0, 0], ["Ti", "16d", 0.5, 0.5, 0.5], ["O", "8a", 0.125, 0.125, 0.125], ["O", "48f", 0.4204, 0.125, 0.125]], "relaxed_in": "r²SCAN", "starting_structure": "a measured one from the Crystallography Open Database", "slab": {"atoms": 88, "thickness_A": 20.2, "surface_cell": {"a": 7.14, "b": 7.14, "gamma": 90.0}}}, "ground_state": {"method": "r²SCAN", "program": "dft", "energy_above_hull_meV_per_atom": 9, "magnetic_order": "none"}, "notes_on_the_results": {"notes": ["Relaxing forms new Ti–O bonds of 1.94 Å in place of severed ones.", "It moves O atoms by up to 1.6 Å, so the values are of a face that has rearranged, and may no longer end as it was cut.", "The surface stress isn't converged with thickness: a thinner slab gives -1.8 N/m.", "The remaining notes are on the crystal's structure and ground state.", "The crystal lies 9 meV per atom above another structure of this formula, one built by analogy with a form of Nd₂Ti₂O₇, in space group P2_1."]}, "run_times": {"this_property": ["The learned potential PET-OMat, first guess at the structure, which DFT may not use (22 atoms): 8 s on 4 vCPUs (Intel Xeon).", "The learned potential PET-OMat, screening and relaxations of candidate slabs, 6 runs: from 1.9 min (at most 128 atoms, 1 face) to 11 min (at most 200 atoms, 1 face) on 16 vCPUs (AMD EPYC), summing to 28 min.", "r²SCAN single point, 16 runs: from 14 s (22 atoms, 99 k-points) to 20 min (110 atoms, 48 k-points, cell with vacuum) on 16 vCPUs (AMD EPYC), summing to 71 min.", "r²SCAN single point, 6 runs: from 8 s (22 atoms, 45 k-points) to 86 s (66 atoms, 4 k-points, cell with vacuum) on 4 vCPUs (AMD EPYC), summing to 3.5 min.", "r²SCAN single point, 3 runs (cell with vacuum): from 15 min (132 atoms, 40 k-points) to 64 min (176 atoms, 32 k-points) on 32 vCPUs (AMD EPYC), summing to 2.0 h.", "r²SCAN relaxation in a fixed cell, 4 runs (cell with vacuum): from 4.1 min (66 atoms, 9 k-points, 9 steps) to 27 min (110 atoms, 6 k-points, 13 steps) on 16 vCPUs (AMD EPYC), summing to 49 min.", "r²SCAN single point with band energies, 2 runs (cell with vacuum): 4.2 min (88 atoms, 9 k-points, bands at 16 k-points) and 8.5 min (110 atoms, 6 k-points, bands at 14 k-points) on 16 vCPUs (AMD EPYC).", "r²SCAN single point with band energies (22 atoms, 3×3×3 k-mesh, bands at 1 k-point): 6 s on 4 vCPUs (AMD EPYC).", "HSE06 single point with band energies (22 atoms, 3×3×3 k-mesh, bands at 3 k-points): 31 s on 16 vCPUs (AMD EPYC).", "HSE06 single point, 2 runs (66 atoms, 4 k-points, cell with vacuum): 13 to 24 min each on 16 vCPUs (AMD EPYC).", "Together these used 117 vCPU-hours.", "These runs were for 7 cuts of its faces together."]}}